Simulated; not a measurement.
{"step": "Ru(CO)3* → Ru(CO)2* + CO*", "face": "Ru(0001)", "about": "Part of a network of reactions for the thermal atomic layer deposition of Ru on itself. The slab was cut from the crystal at rev-vdW-DF2's lattice (a = 2.711, c = 4.276 Å), and is 6.4 Å thick, with its lowest 50% of atoms held. In rev-vdW-DF2's tests of this slab with Cl, CO and an adatom, a finer k-mesh than the energies' moved an energy of adsorption by up to 0.01 eV (0.5%), a wider cell (where the site was the same) by 0.01 eV (0.6%), and more held layers by 0.07 eV (3.3%), where the percentages are of those energies' mean size.", "method": "Plane-wave PAW DFT in our DFT code. rev-vdW-DF2 made the structures and vibrations, from starts that learned potentials proposed, and r²SCAN+rVV10, optB88-vdW and RPBE are single points on those structures. optB88-vdW is close kin to rev-vdW-DF2, so their agreement shows little, and RPBE has no dispersion, so it binds large fragments too weakly. A star marks what is adsorbed. Each fragment is alone in its cell on a clean face, where a film that grows is crowded and rough. Energies are electronic, with no zero-point energy unless they say so. The slab is Ru64, with its lowest 32 atoms held, in a cell of 1.02 nm² by 25 Å, with a dipole correction. Its k-mesh is 2×2 shifted for structures and 3×3 shifted for energies, which are extrapolated from a Gaussian smearing of 0.2 eV. Each energy had a search for lower electronic states. rev-vdW-DF2's also tested for a magnet, and the other methods have spin only where it found one. Wavenumbers are with the slab held still, so by the reduced mass the stretch of a bond to one of its atoms is too low, by up to about half where that atom is much the lighter. Reactants and products are each at their lowest found, and apart, from runs that aren't among those timed here. Atoms count as bonded within 1.22 times the sum of their covalent radii plus 0.1 Å, and hollows of different stacking aren't told apart.", "search": "The learned potential PET-MAD began 18 scans and 40 guesses with the bonds half made, and refined the lowest, which it also tried at 24 other places. Another learned potential climbed from 32 copies of the lowest tops. DFT tried 3 of the lowest paths, and a lower one may exist. Moves between sites and conformers are taken to be faster than the step. One calculator jumped between all these structures, which is the likely cause of any warning on its trajectory's energy.", "known_errors": ["Against 15 barriers of small molecules on Ru, Rh, Ir and NiAl, derived from measurements (three are those of functionals that match molecular beams, one of them RPBE), the mean absolute error was 0.41 eV (46% of the mean size) in rev-vdW-DF2, 0.50 (55%) in r²SCAN+rVV10, 0.35 (39%) in optB88-vdW and 0.16 (18%) in RPBE. On average rev-vdW-DF2 put the 7 from the gas 0.56 eV (77%) too low, the 5 splittings on the surface 0.29 eV (31%) too low and the 3 recombinations 0.28 eV (22%) too high. In rev-vdW-DF2, 29 differences between them of over 0.2 eV (0.87 on average) were 58% off, and 86% had the right sign. So rev-vdW-DF2 missed our pass mark (0.2 eV and 25%, with differences under 50% off and 85% right in sign). RPBE met it. Trends between faces are barely tested. No measured case had a halogen, a precursor or a large ligand, or was on Mo or a silicide.", "In all 26 whole reactions that were checked against tabulated enthalpies (of metal halides, carbonyls and RuO₄), all four methods put the way from the gaseous precursor to the film too far uphill, by a mean 1.6 to 1.9 eV a molecule (47% to 57% of the mean size). Their spread doesn't show this error, and how it's shared among the steps is unknown.", "A random 162 steps were searched again on PET-MAD alone, about three times as hard and from another seed. In rev-vdW-DF2 its top was over 0.1 eV lower (about 14% of a typical barrier) in 24, and that much higher in 11. Only 10 of the lower ones were converged saddles that lead to the products, and those were at most 0.5 eV lower.", "As a test of the program alone, VASP made r²SCAN+rVV10 single points on the same structures for 1099 steps of smaller fragments without spin. Its barriers differed from our DFT code's by a mean 0.004 eV (0.6% of their mean size), and by at most 0.03."], "outcome": "On the lowest proposed path DFT couldn't converge this step's saddle, so the barrier is only an estimate, which may be too high or too low. The top is no stationary point: DFT relaxed it with its reacting coordinates held where PET-MAD's path was highest, and with springs on any other bond within the adsorbate that was about to part. ", "reaction_energy_eV": {"rev-vdW-DF2": -0.11, "r²SCAN+rVV10": -0.18, "optB88-vdW": -0.08, "RPBE": -0.05, "range": "0.13 eV, 124% of their mean size (0.10 eV without RPBE)", "signs": "agree"}, "in_rev-vdW-DF2": {"apart": {"Ru(CO)3*": "Ru to 3 Ru; C to 3 Ru; C to 1 Ru (×2)", "Ru(CO)2*": "Ru to 3 Ru; C to 2 Ru; O to 1 Ru; C to 3 Ru", "CO*": "C to 1 Ru"}, "at_the_top": {"bonds_to_the_slab_Å": {"Ru1–Ru(s)": [2.45, 2.59, 2.66], "C2–Ru(s)": [2.03, 2.08, 2.13], "C4–Ru(s)": [2.12], "C6–Ru(s)": [1.96, 2.32, 2.36]}, "own_bonds_Å": {"Ru1–O3": 2.12, "C2–O3": 1.27, "Ru1–C4": 1.93, "C4–O5": 1.19, "C6–O7": 1.19}, "bader_charge_e": -1.04, "bader_charges_e": {"Ru1": 0.49, "C2": 0.34, "O3": -1.06, "C4": 0.69, "O5": -1.09, "C6": 0.65, "O7": -1.07}, "work_function_eV": {"clean": 5.3, "with_it": 5.62}, "d_band_centre_of_the_bonded_atoms_when_clean_eV": -1.46, "largest_move_of_a_slab_atom_Å": 0.13, "wavenumbers_cm-1": "43 47 77 95 114 170 175 183 223 247 294 314 360 387 398 428 452 470 1322 1754 1768", "structure_Å": "Ru1 0.00 0.00 2.07; C2 1.13 -2.21 1.37; O3 0.78 -1.91 2.55; C4 -0.42 1.88 2.19; O5 -0.63 2.74 2.98; C6 -2.70 -1.25 1.61; O7 -2.90 -1.41 2.77; Ru(s) -1.59 -0.62 0.12; Ru(s) 1.16 -0.58 0.00; Ru(s) -0.22 1.75 0.08; Ru(s) -0.25 -3.04 0.06; Ru(s) 2.52 -2.97 0.10; Ru(s) -4.29 -0.63 0.05; Ru(s) -2.94 -3.00 0.04"}}, "notes": ["Another path has a saddle in rev-vdW-DF2, at +0.61 eV from this top."], "notes_on_the_results": {"doubts": ["Ru(CO)3* has a ligand that touches its Ru only by another atom than the usual C, which is 2.60 Å away.", "Ru(CO)2* has a ligand that touches its Ru only by another atom than the usual C, which is 2.55 Å away."]}, "run_times": ["a search for a fragment's poses with the learned potential PET-MAD (71 atoms): 213 s on 16 vCPUs (AMD EPYC).", "a search for a step's saddles with the learned potential PET-MAD, 2 runs (71 atoms): 766 to 1,233 s each on 16 vCPUs (AMD EPYC).", "rev-vdW-DF2 search for a saddle and its ends in our DFT code, with the learned potential PET-MAD choosing the steps (71 atoms): 2,331 s on 16 vCPUs (AMD EPYC).", "rev-vdW-DF2 relaxation of a slab in our DFT code (64 atoms): 29 s on 16 vCPUs (AMD EPYC).", "rev-vdW-DF2 single point on a slab in our DFT code, with a search for lower electronic states, 3 runs (64 to 71 atoms): 18 to 319 s each on 16 vCPUs (AMD EPYC).", "r²SCAN+rVV10 single point on a slab in our DFT code, with a search for lower electronic states, 2 runs (64 to 71 atoms): 115 to 183 s each on 16 vCPUs (AMD EPYC).", "optB88-vdW single point on a slab in our DFT code, with a search for lower electronic states, 2 runs (64 to 71 atoms): 35 to 52 s each on 16 vCPUs (AMD EPYC).", "RPBE single point on a slab in our DFT code, with a search for lower electronic states, 2 runs (64 to 71 atoms): 31 to 76 s each on 16 vCPUs (AMD EPYC).", "searches for saddles and their ends with a learned potential, and not DFT (71 atoms): 33 s on one shared H100.", "rev-vdW-DF2 force constants of an adsorbate by finite differences in our DFT code, 2 runs (71 atoms): 218 to 295 s each on 16 vCPUs (AMD EPYC)."]}